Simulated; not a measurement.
{"formula": "SmNbO4", "space_group": "C2/c", "property": "band gap", "method": {"name": "HSE06, without phonons or spin–orbit coupling", "program": "our DFT code"}, "notes": ["Real 4f levels can lie within the gap, and absorb light below it.", "Coordinates of k are in the reciprocal axes of the conventional cell.", "The remaining notes are on the crystal's structure and ground state.", "Sm is calculated as trivalent, with its 4f electrons held in the core, so their moment and levels are left out. Its PAW file is pslibrary's, regenerated with an added f projector that was set by agreement with VASP."], "structure": {"cell": {"a": 7.204, "b": 11.203, "c": 5.151, "beta": 131.66}, "sites": [["Sm", "4e", 0, 0.1285, 0.25], ["Nb", "4e", 0, 0.6075, 0.25], ["O", "8f", 0.1553, 0.2916, 0.6604], ["O", "8f", 0.2437, 0.4671, 0.1927]], "relaxed_in": "r²SCAN", "starting_structure": "a calculated one from the Materials Project"}, "values": {"band_gap_eV": 5.25, "gap_type": "indirect", "valence_top_at": "Γ", "conduction_bottom_at": "zone-boundary point k = (0, 1, 0)", "least_direct_gap_eV": 5.35, "least_direct_gap_at": "zone-boundary point k = (0, 1, 0)"}, "measured": ["The measured band gap is 4.95 eV, from a fit that includes excitons, at room temperature, by diffuse reflectance, on a powder, taken here to be of the form with space group C2/c (Garg et al., The Journal of Physical Chemistry Letters, 2023). The calculation holds the 4f electrons of Sm in the core, and so leaves out their levels, which may set a measured gap.", "A measured gap includes the effects of vibrations and of spin–orbit coupling, which usually narrow it, and an optical one is lower again by the exciton's binding. Where the gap is indirect, a value that isn't said to be direct or indirect may be the lowest direct gap.", "Measured: band gap 4.95 eV (monoclinic fergusonite, powder, UV-vis diffuse reflectance)."], "ground_state": {"method": "r²SCAN", "program": "our DFT code", "energy_above_hull_meV_per_atom": 0, "band_gap_eV": 4.19, "magnetic_order_without_4f_moments": "none"}, "notes_on_the_results": {"on_the_method": {"known_error": "In our tests on 35 oxides of early transition metals to which it gave over 4 eV, HSE06's gap was always wider than the measured one, mostly an edge of absorption, by 1.0 eV on average."}}, "run_times": {"this_property": ["Our DFT code, HSE06 single point with band energies (12 atoms, 32 k-points, bands at 5 k-points): 48 s on 16 vCPUs (AMD EPYC)."]}}